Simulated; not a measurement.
{"formula": "Li6Zn3(BO3)4", "space_group": "P-1", "property": "effective masses", "method": {"name": "r²SCAN without spin–orbit coupling or phonons, as the bare bands' conductivity masses, averaged over each edge's carriers at 300 K", "program": "The DFT code and BoltzTraP2 26.3.1", "known_error": "We have no test on bands as narrow as its holes', whose masses depend strongly on the functional, and whose real carriers often hop as small polarons, while in our tests the electrons' masses of 12 semiconductors were 8% off HSE06's."}, "notes": ["A carrier's mass is the harmonic mean over directions.", "The distance to the next band is the least at one k-point, among the states within 0.1 eV of the edge.", "Values are capped at 50 mₑ. A heavier mass is only rough, and the interpolation's noise can make it far too light.", "Coordinates of k are in the reciprocal axes of the conventional cell.", "The remaining notes are on the crystal's structure and ground state.", "The gap in r²SCAN is typically 20 to 30% too narrow, by our tests."], "structure": {"cell": {"a": 4.943, "b": 9.447, "c": 11.918, "alpha": 105.54, "beta": 101.79, "gamma": 104.2}, "sites": [["Li", "2i", 0.1135, 0.1501, 0.413], ["Li", "2i", 0.2087, 0.6268, 0.1775], ["Li", "2i", 0.2317, 0.9193, 0.2211], ["Li", "2i", 0.2612, 0.0968, 0.0648], ["Li", "2i", 0.2872, 0.3852, 0.5443], ["Li", "2i", 0.3742, 0.5342, 0.8166], ["Zn", "2i", 0.1579, 0.7326, 0.946], ["Zn", "2i", 0.2538, 0.1793, 0.6894], ["Zn", "2i", 0.3563, 0.7229, 0.6529], ["B", "2i", 0.1867, 0.4095, 0.3016], ["B", "2i", 0.2242, 0.9471, 0.8154], ["B", "2i", 0.2834, 0.7907, 0.4291], ["B", "2i", 0.2888, 0.3067, 0.9351], ["O", "2i", 0.0056, 0.7175, 0.0794], ["O", "2i", 0.0105, 0.7928, 0.4406], ["O", "2i", 0.0218, 0.444, 0.2108], ["O", "2i", 0.0666, 0.3461, 0.3785], ["O", "2i", 0.0726, 0.0065, 0.7384], ["O", "2i", 0.121, 0.9185, 0.9087], ["O", "2i", 0.3629, 0.8161, 0.3305], ["O", "2i", 0.4089, 0.3507, 0.8501], ["O", "2i", 0.4493, 0.2825, 0.0329], ["O", "2i", 0.4725, 0.7591, 0.514], ["O", "2i", 0.4746, 0.9162, 0.7972], ["O", "2i", 0.4839, 0.4391, 0.317]], "relaxed_in": "r²SCAN", "starting_structure": "a measured one from the Crystallography Open Database"}, "values": {"electron_mass_mₑ": 0.58, "electron_masses_by_direction_mₑ": {"at 15° from the normal to the ac plane": 0.51, "across that direction": 0.63}, "electron_density_of_states_mass_mₑ": 0.58, "effective_density_of_conduction_states_at_300_K_per_cm3": 1.1e+19, "conduction_bottom_at": "Γ", "distance_to_the_next_conduction_band_eV": 1.15, "hole_mass_mₑ": 4.3, "hole_masses_by_direction_mₑ": {"at 23° from the normal to the bc plane": 2.0, "at 14° from c": 5.8, "at 3° from the normal to the ac plane": "over 50"}, "hole_density_of_states_mass_mₑ": 7.2, "effective_density_of_valence_states_at_300_K_per_cm3": 4.9e+20, "valence_top_at": "zone-boundary point k = (0.5, 0, 0)", "distance_to_the_next_valence_band_eV": 0.01}, "ground_state": {"method": "r²SCAN", "program": "dft", "energy_above_hull_meV_per_atom": 0, "magnetic_order": "none"}, "notes_on_the_results": {"notes": ["Holes, whose edge lies at the zone-boundary point k = (0.5, 0, 0): 1.96 mₑ at 23° from the normal to the bc plane, 5.81 at 14° from c and 78 at 3° from the normal to the ac plane, with a harmonic mean of 4.32. Their density-of-states mass, with all bands and valleys, is 7.22 mₑ. At the edge's own wavevector, the next band lies 0.05 eV lower. Among the states within 0.1 eV of the edge, that vertical distance falls to about 0.01 eV."]}, "run_times": {"this_property": ["r²SCAN single point with band energies, 6 runs (50 atoms, 24 k-points): from 10 s (bands at 1 k-point) to 71 s (bands at 320 k-points) on 16 vCPUs, summing to 4.3 min.", "BoltzTraP2, band interpolation and Boltzmann transport (50 atoms, 9 bands, 576 irreducible k-points): 10 s on 4 vCPUs (AMD EPYC).", "Together these used 70 vCPU-minutes."]}}